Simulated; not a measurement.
{"formula": "Y2MnIr3P4", "space_group": "P-4m2", "property": "Bader charges", "method": {"name": "r²SCAN, with Bader's analysis of the density", "program": "our DFT code", "known_error": "In our tests on over 100 crystals, our DFT code's and VASP's mean charges of an element differed by 0.01 e in the median, and by about 0.3 e at most, in perchlorates, where our DFT code's match a calculation with all the electrons."}, "notes": ["Sites are numbered by element in the order of the structure's list, and are given only where an element's atoms differ by 0.05 e or more.", "A Bader charge is not an oxidation state: in a salt it's usually smaller, and in an alloy it also counts how the atoms share the space.", "Our own script averages the atoms' charges, and gives any maximum of the density on a bond between two like atoms of a non-metal or metalloid to those atoms.", "Electrons between the atoms, as in an electride, count as an atom's unless the density has a maximum there.", "The values leave out spin–orbit coupling.", "The remaining notes are on the crystal's structure and ground state.", "A non-collinear magnetic order, of which none was calculated, may be lower.", "r²SCAN can give a metal moments that are too large, or that the real one lacks, and can choose the wrong order."], "caution": "The crystal's structure or ground state is in some doubt; see the notes after the results.", "structure": {"cell": {"a": 4.128, "c": 9.534}, "sites": [["Y", "2g", 0, 0.5, 0.2607], ["Mn", "1a", 0, 0, 0], ["Ir", "1b", 0.5, 0.5, 0], ["Ir", "2g", 0, 0.5, 0.6128], ["P", "1c", 0.5, 0.5, 0.5], ["P", "1d", 0, 0, 0.5], ["P", "2g", 0, 0.5, 0.8613]], "relaxed_in": "r²SCAN", "starting_structure": "a calculated one from the Alexandria database"}, "values": {"mean_charges_e": {"Y": 1.79, "Mn": 0.73, "Ir": -0.84, "P": -0.45}, "charges_of_unlike_sites_e": {"P1": -0.14, "P2": -0.14, "P3": -0.76}, "mean_basin_volumes_Å3": {"Y": 14.5, "Mn": 11.9, "Ir": 19.7, "P": 15.6}}, "ground_state": {"method": "r²SCAN", "program": "our DFT code", "energy_above_hull_meV_per_atom": 75, "magnetic_order": "antiferromagnetic"}, "notes_on_the_results": {"notes": ["The remaining notes are on the crystal's structure and ground state.", "In its magnetic order, a distortion shifts atoms by up to 0.02 Å, which is averaged out in the structure that is given."]}, "run_times": {"this_property": ["Our DFT code, r²SCAN single point with Bader charges (40 atoms, 288 k-points, spin-polarised): 11 min on 16 vCPUs (AMD EPYC)."]}}